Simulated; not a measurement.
{"series": "recombinative desorption, as the site changes (reaction: Cl* + H* → HCl(g); crystal: Si₀.₅Ge₀.₅; face: (001)-2×1; cover of the other sites: H; strain: that of growth on Si)", "what_changes": "the site", "about": "These values are gathered from the members' own records, and the series may have further members that aren't given here. A pair of members is compared in the methods that have both. The methods disagree on it if two put it in opposite orders, each by more than any stated margin, and it's otherwise too close to tell if one is within that margin. Signs are counted likewise. A percentage is null where the mean size is within the margin. Agreement between methods doesn't show that they're right.", "quantities": [{"quantity": "the largest rise on the whole way from the reactants to the products, any desorption included, in eV", "methods_and_checks": ["Plane-wave PAW DFT on slabs in the DFT code, with no zero-point terms. A learned potential proposed the structures, r²SCAN+rVV10 converged them, and any other method is a single point on those. This sort of step missed our check against measurements. Against 6 measured barriers to the desorption of H₂ from Si, Ge and diamond, and of HCl and HBr from Ge, with zero-point terms added and the lowest of our mechanisms for each, r²SCAN+rVV10 was off by 0.33 eV on average (15% of their mean size), and too high in 4. On the same structures the error was 0.34 eV (15%) in HSE06-D3(BJ), 0.43 eV (19%) in rev-vdW-DF2, 0.49 eV (21%) in RPBE. Of 8 differences over 0.3 eV between those cases, r²SCAN+rVV10 had the right sign in 8, and was off by 0.63 eV (39%) on average. Most of the references rest on desorption peaks with an assumed prefactor, and are uncertain by about 15%. The largest misses, on diamond, are each for one mechanism. RPBE has no dispersion term, so can put a state that dispersion binds, as it does a large adsorbed molecule, far too high. The methods' agreement is therefore also counted without it. A value “on a cluster” is a hybrid's on the slab, corrected to the named method on a cluster that is cut from it, and so isn't independent of that hybrid's."], "members": [{"member": "at neighbouring atoms of two dimers in one row (Si–Cl and Si–H)", "note": "Its own record lists a doubt.", "r²SCAN+rVV10": 3.23, "HSE06-D3(BJ)": 3.22, "rev-vdW-DF2": 3.15, "RPBE": 2.83}, {"member": "at the two atoms of one dimer (Si–Cl and Si–H)", "note": "No saddle was found.", "r²SCAN+rVV10": 3.02, "HSE06-D3(BJ)": 2.97, "rev-vdW-DF2": 2.71, "RPBE": 2.39, "ωB97M-V on a cluster": 3.08}], "agreement": {"margin": 0.03, "all methods but RPBE and ωB97M-V on a cluster": {"on_each_member's_sign": {"agree": 2, "disagree": 0}, "on_each_pair's_order": {"agree": 1, "disagree": 0}}, "all methods": {"on_each_member's_sign": {"agree": 2, "disagree": 0}, "on_each_pair's_order": {"agree": 1, "disagree": 0}}, "HSE06-D3(BJ) against r²SCAN+rVV10": {"on_each_member's_sign": {"agree": 2, "disagree": 0}, "on_each_pair's_order": {"agree": 1, "disagree": 0}, "mean_difference": -0.03, "mean_absolute_difference_as_percent_of_the_mean_size": 1.0, "mean_absolute_difference_in_changes_between_members_as_percent_of_their_mean_size": 19.0}, "rev-vdW-DF2 against r²SCAN+rVV10": {"on_each_member's_sign": {"agree": 2, "disagree": 0}, "on_each_pair's_order": {"agree": 1, "disagree": 0}, "mean_difference": -0.195, "mean_absolute_difference_as_percent_of_the_mean_size": 6.2, "mean_absolute_difference_in_changes_between_members_as_percent_of_their_mean_size": 109.5}, "RPBE against r²SCAN+rVV10": {"on_each_member's_sign": {"agree": 2, "disagree": 0}, "on_each_pair's_order": {"agree": 1, "disagree": 0}, "mean_difference": -0.515, "mean_absolute_difference_as_percent_of_the_mean_size": 16.5, "mean_absolute_difference_in_changes_between_members_as_percent_of_their_mean_size": 109.5}}}, {"quantity": "the reaction energy, in eV", "methods_and_checks": ["Plane-wave PAW DFT on slabs in the DFT code, with no zero-point terms. A learned potential proposed the structures, r²SCAN+rVV10 converged them, and any other method is a single point on those. This sort of step missed our check against measurements. Against 6 measured barriers to the desorption of H₂ from Si, Ge and diamond, and of HCl and HBr from Ge, with zero-point terms added and the lowest of our mechanisms for each, r²SCAN+rVV10 was off by 0.33 eV on average (15% of their mean size), and too high in 4. On the same structures the error was 0.34 eV (15%) in HSE06-D3(BJ), 0.43 eV (19%) in rev-vdW-DF2, 0.49 eV (21%) in RPBE. Of 8 differences over 0.3 eV between those cases, r²SCAN+rVV10 had the right sign in 8, and was off by 0.63 eV (39%) on average. Most of the references rest on desorption peaks with an assumed prefactor, and are uncertain by about 15%. The largest misses, on diamond, are each for one mechanism. RPBE has no dispersion term, so can put a state that dispersion binds, as it does a large adsorbed molecule, far too high. The methods' agreement is therefore also counted without it. A value “on a cluster” is a hybrid's on the slab, corrected to the named method on a cluster that is cut from it, and so isn't independent of that hybrid's."], "members": [{"member": "at neighbouring atoms of two dimers in one row (Si–Cl and Si–H)", "note": "Its own record lists a doubt.", "r²SCAN+rVV10": 3.23, "HSE06-D3(BJ)": 3.22, "rev-vdW-DF2": 3.15, "RPBE": 2.8}, {"member": "at the two atoms of one dimer (Si–Cl and Si–H)", "r²SCAN+rVV10": 3.02, "HSE06-D3(BJ)": 2.97, "rev-vdW-DF2": 2.71, "RPBE": 2.39, "ωB97M-V on a cluster": 3.08}], "agreement": {"margin": 0.03, "all methods but RPBE and ωB97M-V on a cluster": {"on_each_member's_sign": {"agree": 2, "disagree": 0}, "on_each_pair's_order": {"agree": 1, "disagree": 0}}, "all methods": {"on_each_member's_sign": {"agree": 2, "disagree": 0}, "on_each_pair's_order": {"agree": 1, "disagree": 0}}, "HSE06-D3(BJ) against r²SCAN+rVV10": {"on_each_member's_sign": {"agree": 2, "disagree": 0}, "on_each_pair's_order": {"agree": 1, "disagree": 0}, "mean_difference": -0.03, "mean_absolute_difference_as_percent_of_the_mean_size": 1.0, "mean_absolute_difference_in_changes_between_members_as_percent_of_their_mean_size": 19.0}, "rev-vdW-DF2 against r²SCAN+rVV10": {"on_each_member's_sign": {"agree": 2, "disagree": 0}, "on_each_pair's_order": {"agree": 1, "disagree": 0}, "mean_difference": -0.195, "mean_absolute_difference_as_percent_of_the_mean_size": 6.2, "mean_absolute_difference_in_changes_between_members_as_percent_of_their_mean_size": 109.5}, "RPBE against r²SCAN+rVV10": {"on_each_member's_sign": {"agree": 2, "disagree": 0}, "on_each_pair's_order": {"agree": 1, "disagree": 0}, "mean_difference": -0.53, "mean_absolute_difference_as_percent_of_the_mean_size": 17.0, "mean_absolute_difference_in_changes_between_members_as_percent_of_their_mean_size": 95.2}}}]}